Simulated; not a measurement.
{"formula": "InTaO4", "space_group": "P2/c", "property": "the band gap as a Kohn–Sham gap plus an explicit derivative discontinuity", "method": {"name": "the GLLB-SC potential, starting from the crystal as relaxed in r²SCAN", "program": "GPAW 26.7.0", "run_in": "GLLB-SC", "in_general": "Kuisma and colleagues' potential (2010) models exact exchange, and jumps when an electron is added. It runs self-consistently on the ground state's structure, in any antiferromagnetic order, without spin–orbit coupling. Against measured gaps (Tran and Blaha's list, 2017), at measured cells, ours err by 0.35 eV without bias for 29 common s–p semiconductors. They average 0.8 eV too high for 19 wide-gap insulators, and 0.9 too low for four copper(I) compounds. GPAW gives the levels and the discontinuity, and our own scripts find the band edges. Any check in JDFTx uses pseudopotentials from an atomic solver of our own, since it can't read GPAW's files."}, "structure": {"cell": {"a": 4.843, "b": 5.799, "c": 5.168, "beta": 91.31}, "sites": [["In", "2e", 0, 0.1772, 0.25], ["Ta", "2f", 0.5, 0.6733, 0.25], ["O", "4g", 0.2404, 0.1202, 0.5994], ["O", "4g", 0.2856, 0.3969, 0.0633]], "relaxed_in": "r²SCAN", "starting_structure": "a measured one from the Crystallography Open Database"}, "values": {"band_gap_in_GLLB-SC_in_eV": 6.3, "excess_of_the_least_direct_gap_over_the_band_gap_in_GLLB-SC_in_eV": 0.12}, "notes_on_the_results": {"notes": ["Band gap in GLLB-SC, by GPAW, on the structure that r²SCAN gave: 6.30 eV, indirect, from a point near k = (0.33, 0, −0.26) to a point near k = (0.07, 0, 0.38). The least direct gap is 6.42 eV, at a point near k = (0, 0.03, 0.29). Here k is in the reciprocal axes of the conventional cell.", "The Kohn–Sham levels lie 4.82 eV apart, and the derivative discontinuity raises the empty ones by 1.48 eV.", "Band gap in r²SCAN itself, by our DFT code in the ground state: 4.26 eV, indirect, from a point near k = (0.33, 0, −0.26) to a point near k = (0.13, 0, 0.45)."]}, "run_times": {"this_calculation": ["GPAW, GLLB-SC ground state and band-edge search (12 atoms, 72 k-points): 2.8 min on 16 vCPUs (AMD EPYC)."]}}